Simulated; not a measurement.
{"formula": "CaYAg6", "space_group": "Pm-3", "property": "plasma frequency and Fermi velocity", "method": {"name": "r²SCAN", "program": "The DFT code and BoltzTraP2 26.3.1", "known_error": "In our tests on 28 metals, its plasma frequencies missed the measured ones by 13% in the median and were mostly too high, most of all in the magnets Fe and FeSn, at 1.7 and 2.6 times the measured."}, "notes": ["BoltzTraP2 interpolated the bands from 195 irreducible k-points. The sums over the Fermi surface are at 300 K, without spin–orbit coupling. The plasma frequency is Drude's, unscreened. All electrons are taken to have one mean free path λ, which isn't calculated. Correlations that make electrons heavier are left out."], "structure": {"cell": {"a": 5.451}, "sites": [["Ca", "1a", 0, 0, 0], ["Y", "1b", 0.5, 0.5, 0.5], ["Ag", "6f", 0.2503, 0, 0.5]], "relaxed_in": "r²SCAN", "starting_structure": "a calculated one from the Alexandria database"}, "values": {"plasma_frequency_eV": 4.02, "rms_fermi_velocity_1e5_m_per_s": 4.6, "resistivity_times_mean_free_path_1e-16_ohm_m2": 16.0}, "ground_state": {"method": "r²SCAN", "program": "dft", "energy_above_hull_meV_per_atom": 68, "magnetic_order": "none"}, "notes_on_the_results": {"notes": ["On their own k-mesh, these sums have 0.59 states per eV and atom at the Fermi level."]}, "run_times": {"this_property": ["r²SCAN single point with band energies, 2 runs (8 atoms, 250 k-points): 17 s (bands at 35 k-points) and 26 s (bands at 88 k-points) on 4 vCPUs (Intel Xeon).", "r²SCAN single point with band energies, 3 runs (8 atoms, 250 k-points): from 9 s (bands at 320 k-points) to 22 s (bands at 195 k-points) on 16 vCPUs, summing to 41 s.", "BoltzTraP2, band interpolation and Boltzmann transport, 3 runs (8 atoms, 5 bands): from 8 s (88 irreducible k-points) to 10 s (35 irreducible k-points) on 4 vCPUs (AMD EPYC), summing to 27 s.", "Together these used 16 vCPU-minutes."]}}